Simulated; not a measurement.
{"material": "I-4 Ni₃P(110) on Pa-3 PdAs₂(100)", "family": "joints between two conductors", "design": {"substrate": "PdAs2", "film": "Ni3P", "fit": 1}, "method": "One abrupt interface between two stoichiometric slabs in vacuum, at 0 K, with the film strained to the substrate. Indices are on the axes of each space group's standard setting. Each crystal was relaxed beforehand in r²SCAN+rVV10 in VASP. The learned potential PET-MAD ranked its faces and endings, and with D3 chose the arrangement, and but for magnetic metals and some other magnets set the film's thinning and inner displacements and each slab's far face, which DFT holds as they are. r²SCAN+rVV10 in our DFT code (PAW, 480 eV, dipole correction) relaxed up to 6 Å on each side of the interface, and the same atoms of each slab alone, for up to three pairs of endings. The values are those of the pair with the highest work of separation less the cost of its two cuts, which is the potential's less what the bare slabs gain in DFT.", "check_against_measurements": {"summary": "The works were compared with published values for 30 pairs. The 6 pairs of solid elements, whose values rest on estimated surface energies, were 0.27 J/m² off (root mean square), but the 24 of a metal on a carbide, nitride or boride, mostly measured as liquid drops and then raised by 28% (the median by which the solid metals' calculated surface energies exceed their liquids' measured surface tensions), were 1.3 J/m² too high on average, and their differences hardly beat predicting none (1.15 against 1.26 J/m²). The work functions of 41 faces, nearly all of elements, were 0.31 eV off, and 0.11 eV too low on average. Works between other compounds, and the distance, are unchecked. About a fifth of the library was added after this comparison: most of its magnets, ordered alloys and semimetals, every crystal of over 24 atoms, and those with Pr, Nd or a noble gas.", "properties": {"work of separation": {"bar": "missed, with an error in a change of 1.18 J/m², against a bar of 0.45 and 1.44 for predicting no change", "least_change_taken_as_resolved": "1.45 J/m²"}, "contact potential": {"bar": "missed, with an error in a change of 0.41 eV, against a bar of 0.30 and 0.82 for predicting no change", "least_change_taken_as_resolved": "0.45 eV"}}}, "warnings": ["Nothing tests how far the two crystals would react in time, or whether this interface could be grown. Other faces, endings or oxygen contents can give very different values."], "substrate": {"formula": "PdAs2", "space_group": "Pa-3", "lattice_lengths_A": [6.01, 6.01, 6.01], "face": "(100)", "cells_in_the_ending": 1, "outer_planes_before_relaxing": "As₂, Pd₂ at 0.7 Å, As₂ at 1.4 Å", "on_the_relaxed_bare_face": "each element's outermost atom lies at a depth of 0.0 Å for As and 0.8 Å for Pd", "bare_work_function_eV": 5.12}, "film": {"formula": "Ni3P", "space_group": "I-4", "lattice_lengths_A": [8.844, 8.844, 4.317], "face": "(110)", "cells_in_the_ending": 1, "outer_planes_before_relaxing": "Ni₂, NiP at 0.4 Å, P at 1.0 Å, Ni at 1.3 Å", "on_the_relaxed_bare_face": "each element's outermost atom lies at a depth of 0.0 Å for Ni and 0.1 Å for P", "note": "The lattice lengths are the unstrained crystal's, and the bare levels the strained film's.", "bare_work_function_eV": 4.89}, "fit": "4 cells of Ni₃P(110) on 3 of PdAs₂(100), with [001] along [011], in 108.4 Å² and 200 atoms; the film is strained by +1.9% and −1.6% in the plane and +0.2% along its normal", "values": {"work_of_separation_J_per_m2": 1.92, "shortest_distance_across_A": 2.24, "contact_potential_eV": -0.23}, "standard_errors": {}, "definitions": {"work_of_separation_J_per_m2": "The energy to part the interface into two relaxed slabs, with the film still strained.", "shortest_distance_across_A": "The shortest distance between an atom of the substrate and one of the film.", "contact_potential_eV": "The film's work function less the substrate's, on the bare faces that join."}, "search": ["the learned potential PET-MAD, with D3's dispersion, relaxed 32 placings, and has a work of separation of 2.17 J/m² for this one", "PdAs₂ ends, before relaxing and in one cell of its face, in As₂, Pd₂ at 0.7 Å, As₂ at 1.4 Å", "Ni₃P ends, before relaxing and in one cell of its face, in Ni₂, NiP at 0.4 Å, P at 1.0 Å, Ni at 1.3 Å"], "other_endings": [], "bonding": "shortest distance across 2.24 Å (Ni–As, the film's atom first); contacts within 1.17 times their covalent radii and 0.7 Å of both atoms' shortest: Ni–As 12.0 per nm² at 2.24–2.70 Å, Ni–Pd 6.5 per nm² at 2.65–2.95 Å", "structure": {"cell_A": [[6.01, 6.01, 0.0], [-12.02, 6.01, 0.0], [0.0, 0.0, 38.4]], "symbols": "As As Pd Pd As As As As Pd Pd As As As As Pd Pd As As As As Pd Pd As As As As Pd Pd As As As As Pd Pd As As As As Pd Pd As As As As Pd Pd As As As As Pd Pd As As As As Pd Pd As As As As Pd Pd As As As As Pd Pd As As Ni Ni P Ni P Ni Ni Ni Ni Ni Ni P Ni P Ni Ni Ni Ni P Ni P Ni Ni Ni Ni Ni Ni P Ni P Ni Ni Ni Ni P Ni P Ni Ni Ni Ni Ni Ni P Ni P Ni Ni Ni Ni P Ni P Ni Ni Ni Ni Ni Ni P Ni P Ni Ni Ni Ni P Ni P Ni Ni Ni Ni Ni Ni P Ni P Ni Ni Ni Ni P Ni P Ni Ni Ni Ni Ni Ni P Ni P Ni Ni Ni Ni P Ni P Ni Ni Ni Ni Ni Ni P Ni P Ni Ni Ni Ni P Ni P Ni Ni Ni Ni Ni Ni P Ni P Ni Ni", "substrate_atoms": 72, "positions_from_the_learned_potential_A": [[-2.23, 9.88, 7.67], [-0.78, 6.88, 7.67], [-6.06, 9.08, 8.42], [-2.96, 6.07, 8.42], [-3.69, 8.4, 8.9], [-5.33, 11.41, 8.9], [-8.31, 5.3, 10.66], [-0.71, 8.31, 10.65], [-6.0, 6.0, 11.33], [-3.02, 9.01, 11.33], [-3.71, 6.71, 12.01], [-5.3, 9.72, 12.01], [-2.28, 9.72, 13.65], [-0.7, 6.74, 13.65], [-6.0, 9.0, 14.34], [-2.99, 6.01, 14.31], [-3.67, 8.33, 15.02], [-5.29, 11.3, 14.99], [-8.3, 5.36, 16.72], [-0.7, 8.33, 17.04], [-5.97, 6.07, 17.3], [-3.0, 9.06, 17.33], [-3.7, 6.78, 17.81], [-5.35, 9.82, 17.99], [3.78, 3.87, 7.67], [-6.79, 6.88, 7.67], [-0.05, 3.07, 8.42], [-8.97, 6.07, 8.42], [2.32, 2.39, 8.9], [0.68, 5.4, 8.9], [3.71, 5.3, 10.66], [-6.72, 8.31, 10.65], [-6.0, 12.01, 11.33], [3.0, 3.0, 11.33], [-9.72, 6.71, 12.01], [0.71, 3.71, 12.01], [-8.3, 9.71, 13.62], [-6.69, 6.7, 13.66], [-0.02, 2.99, 14.3], [-9.0, 6.0, 14.34], [-9.72, 8.29, 14.94], [0.69, 5.3, 14.98], [3.71, 5.26, 16.64], [-6.74, 8.3, 16.69], [5.97, 6.0, 17.25], [2.96, 2.99, 17.2], [-9.84, 6.8, 17.99], [0.69, 3.67, 17.84], [-2.23, 3.87, 7.67], [-0.78, 0.87, 7.67], [-6.06, 3.07, 8.42], [3.05, 6.07, 8.42], [-3.69, 2.39, 8.9], [-5.33, 5.4, 8.9], [-2.3, 5.3, 10.66], [-0.71, 2.3, 10.65], [0.01, 6.0, 11.33], [-3.02, 3.0, 11.33], [2.3, 6.71, 12.01], [-5.3, 3.71, 12.01], [-2.31, 3.71, 13.62], [-0.7, 0.68, 13.62], [-6.01, 3.01, 14.39], [3.01, 5.99, 14.31], [-3.72, 2.29, 14.98], [-5.3, 5.3, 15.03], [-2.27, 5.28, 16.61], [-0.76, 2.24, 16.58], [-0.01, 5.98, 17.28], [-3.03, 3.0, 17.24], [2.23, 6.76, 17.78], [-5.06, 3.98, 18.36], [-1.77, 5.15, 30.73], [-2.84, 7.57, 30.72], [-0.75, 7.11, 30.56], [-5.24, 8.51, 30.47], [-6.33, 6.6, 30.18], [-4.25, 6.07, 29.66], [-2.47, 4.17, 28.66], [-1.91, 6.59, 28.62], [-3.62, 8.29, 28.33], [-6.03, 7.68, 28.19], [-4.08, 5.8, 27.29], [-0.57, 6.64, 26.95], [-1.76, 4.85, 26.36], [-6.02, 6.31, 26.44], [-2.55, 7.19, 26.05], [-4.95, 8.27, 25.99], [-0.44, 6.73, 24.69], [-4.48, 6.13, 24.7], [-2.38, 5.66, 24.24], [-6.84, 6.89, 24.34], [-5.04, 8.11, 23.78], [-2.88, 7.6, 23.36], [-0.98, 5.65, 22.49], [-3.4, 5.04, 22.34], [-5.13, 6.69, 22.16], [-4.5, 9.23, 22.05], [-2.43, 7.35, 20.93], [-2.02, 5.18, 20.57], [-0.09, 6.25, 20.04], [-4.53, 7.78, 20.4], [-4.05, 5.76, 19.83], [-6.48, 6.73, 19.87], [-4.78, 11.16, 30.73], [0.16, 1.56, 30.72], [-9.76, 7.11, 30.56], [-2.24, 2.5, 30.47], [2.68, 6.6, 30.18], [4.76, 6.07, 29.66], [-5.48, 10.18, 28.66], [-10.93, 6.59, 28.62], [-0.61, 2.28, 28.33], [-3.02, 1.67, 28.19], [4.93, 5.8, 27.29], [-9.58, 6.64, 26.95], [-4.76, 10.86, 26.36], [2.99, 6.31, 26.44], [0.46, 1.18, 26.05], [-1.95, 2.26, 25.99], [-9.43, 6.76, 24.71], [4.53, 6.14, 24.7], [-5.38, 11.68, 24.31], [2.19, 6.92, 24.35], [-2.04, 2.1, 23.73], [0.12, 1.6, 23.43], [-9.98, 5.67, 22.58], [-6.41, 11.06, 22.45], [3.94, 6.72, 22.08], [-1.55, 3.21, 21.94], [0.48, 1.34, 21.08], [-5.06, 11.21, 20.73], [-9.21, 6.3, 20.15], [-1.48, 1.79, 20.21], [5.06, 5.74, 19.8], [2.56, 6.73, 19.98], [1.23, 8.15, 30.73], [-5.85, 4.57, 30.72], [-3.75, 4.11, 30.56], [-8.25, 5.5, 30.47], [-3.33, 9.6, 30.18], [-1.25, 9.08, 29.66], [0.53, 7.17, 28.66], [-4.92, 3.58, 28.62], [-6.62, 5.28, 28.33], [-9.03, 4.68, 28.19], [-1.08, 8.81, 27.29], [-3.57, 3.63, 26.95], [1.25, 7.85, 26.36], [-3.02, 9.31, 26.44], [-5.55, 4.18, 26.05], [-7.96, 5.26, 25.99], [-3.43, 3.73, 24.68], [-1.47, 9.13, 24.68], [0.64, 8.67, 24.28], [-3.81, 9.91, 24.37], [-8.04, 5.08, 23.74], [-5.88, 4.58, 23.37], [-3.98, 2.65, 22.49], [-0.42, 8.06, 22.41], [-2.08, 9.72, 22.03], [-7.54, 6.19, 21.98], [-5.58, 4.25, 20.96], [0.9, 8.11, 20.67], [-3.19, 3.29, 19.99], [-7.58, 4.76, 20.18], [-0.9, 8.77, 19.42], [-3.53, 9.73, 19.84], [-7.78, 8.15, 30.73], [3.17, 4.57, 30.72], [-6.76, 10.12, 30.56], [0.77, 5.5, 30.47], [-0.32, 3.59, 30.18], [1.76, 3.07, 29.66], [-8.48, 7.17, 28.66], [-7.92, 9.59, 28.62], [2.39, 5.28, 28.33], [-0.02, 4.68, 28.19], [1.93, 2.8, 27.29], [-6.58, 9.64, 26.95], [-7.77, 7.85, 26.36], [-0.01, 3.3, 26.44], [3.46, 4.18, 26.05], [1.06, 5.26, 25.99], [-6.44, 9.74, 24.7], [1.53, 3.13, 24.71], [-8.38, 8.67, 24.25], [-0.84, 3.9, 24.33], [0.96, 5.1, 23.79], [3.12, 4.61, 23.41], [-6.95, 8.64, 22.51], [-9.38, 8.06, 22.36], [0.89, 3.7, 22.16], [1.46, 6.22, 22.06], [3.56, 4.28, 21.04], [-8.01, 8.18, 20.59], [-6.12, 9.32, 20.12], [1.56, 4.76, 20.4], [2.04, 2.73, 19.73], [-0.4, 3.75, 19.87]], "relaxed_positions_A": [[-2.23, 9.88, 7.67], [-0.78, 6.88, 7.67], [-6.06, 9.08, 8.42], [-2.96, 6.07, 8.42], [-3.69, 8.4, 8.9], [-5.33, 11.41, 8.9], [-8.31, 5.3, 10.66], [-0.71, 8.31, 10.65], [-6.0, 6.0, 11.33], [-3.02, 9.01, 11.33], [-3.71, 6.71, 12.01], [-5.3, 9.72, 12.01], [-2.28, 9.69, 13.64], [-0.69, 6.71, 13.65], [-6.0, 8.97, 14.33], [-2.99, 5.98, 14.31], [-3.66, 8.3, 15.01], [-5.29, 11.27, 14.98], [-8.3, 5.33, 16.69], [-0.67, 8.28, 16.99], [-5.96, 6.04, 17.3], [-2.98, 9.04, 17.33], [-3.68, 6.76, 17.81], [-5.32, 9.8, 17.97], [3.78, 3.87, 7.67], [-6.79, 6.88, 7.67], [-0.05, 3.07, 8.42], [-8.97, 6.07, 8.42], [2.32, 2.39, 8.9], [0.68, 5.4, 8.9], [3.71, 5.3, 10.66], [-6.72, 8.31, 10.65], [-6.0, 12.01, 11.33], [3.0, 3.0, 11.33], [-9.72, 6.71, 12.01], [0.71, 3.71, 12.01], [-8.3, 9.67, 13.63], [-6.68, 6.67, 13.66], [-0.01, 2.95, 14.28], [-8.99, 5.97, 14.32], [-9.72, 8.25, 14.95], [0.7, 5.26, 14.96], [3.73, 5.23, 16.62], [-6.71, 8.27, 16.66], [5.97, 5.98, 17.26], [2.99, 2.95, 17.2], [-9.83, 6.78, 17.98], [0.72, 3.65, 17.83], [-2.23, 3.87, 7.67], [-0.78, 0.87, 7.67], [-6.06, 3.07, 8.42], [3.05, 6.07, 8.42], [-3.69, 2.39, 8.9], [-5.33, 5.4, 8.9], [-2.3, 5.3, 10.66], [-0.71, 2.3, 10.65], [0.01, 6.0, 11.33], [-3.02, 3.0, 11.33], [2.3, 6.71, 12.01], [-5.3, 3.71, 12.01], [-2.31, 3.68, 13.63], [-0.69, 0.65, 13.63], [-6.0, 2.99, 14.38], [3.02, 5.96, 14.3], [-3.71, 2.25, 14.99], [-5.29, 5.27, 15.02], [-2.26, 5.25, 16.61], [-0.73, 2.21, 16.57], [0.01, 5.93, 17.27], [-3.01, 2.97, 17.24], [2.25, 6.74, 17.75], [-5.01, 3.99, 18.37], [-1.79, 5.17, 30.74], [-2.86, 7.6, 30.72], [-0.77, 7.14, 30.57], [-5.26, 8.53, 30.48], [-6.35, 6.62, 30.18], [-4.27, 6.1, 29.67], [-2.49, 4.19, 28.67], [-1.93, 6.61, 28.63], [-3.64, 8.32, 28.34], [-6.05, 7.71, 28.2], [-4.1, 5.83, 27.3], [-0.59, 6.66, 26.96], [-1.78, 4.87, 26.37], [-6.04, 6.33, 26.45], [-2.57, 7.21, 26.06], [-4.97, 8.29, 26.0], [-0.45, 6.75, 24.69], [-4.49, 6.17, 24.7], [-2.39, 5.69, 24.24], [-6.84, 6.93, 24.34], [-5.03, 8.15, 23.78], [-2.87, 7.61, 23.33], [-0.99, 5.69, 22.48], [-3.41, 5.08, 22.34], [-5.16, 6.72, 22.17], [-4.5, 9.26, 22.03], [-2.42, 7.39, 20.87], [-2.01, 5.21, 20.56], [-0.11, 6.29, 20.04], [-4.55, 7.79, 20.42], [-4.05, 5.76, 19.83], [-6.49, 6.74, 19.86], [-4.8, 11.18, 30.74], [0.14, 1.59, 30.72], [-9.78, 7.14, 30.57], [-2.26, 2.52, 30.48], [2.66, 6.62, 30.18], [4.74, 6.1, 29.67], [-5.5, 10.2, 28.67], [-10.95, 6.61, 28.63], [-0.63, 2.31, 28.34], [-3.04, 1.7, 28.2], [4.91, 5.83, 27.3], [-9.6, 6.66, 26.96], [-4.78, 10.88, 26.37], [2.97, 6.33, 26.45], [0.44, 1.2, 26.06], [-1.97, 2.28, 26.0], [-9.45, 6.79, 24.71], [4.51, 6.17, 24.7], [-5.39, 11.71, 24.3], [2.18, 6.96, 24.35], [-2.04, 2.14, 23.72], [0.12, 1.62, 23.43], [-9.99, 5.71, 22.57], [-6.42, 11.09, 22.43], [3.92, 6.76, 22.06], [-1.56, 3.23, 21.92], [0.47, 1.35, 21.09], [-5.04, 11.23, 20.71], [-9.21, 6.33, 20.14], [-1.48, 1.82, 20.17], [5.04, 5.75, 19.83], [2.56, 6.76, 19.96], [1.21, 8.18, 30.74], [-5.87, 4.59, 30.72], [-3.77, 4.13, 30.57], [-8.27, 5.53, 30.48], [-3.35, 9.63, 30.18], [-1.27, 9.1, 29.67], [0.51, 7.2, 28.67], [-4.94, 3.61, 28.63], [-6.64, 5.31, 28.34], [-9.05, 4.7, 28.2], [-1.1, 8.83, 27.3], [-3.59, 3.66, 26.96], [1.23, 7.88, 26.37], [-3.04, 9.34, 26.45], [-5.57, 4.21, 26.06], [-7.98, 5.29, 26.0], [-3.45, 3.76, 24.68], [-1.49, 9.16, 24.68], [0.62, 8.69, 24.27], [-3.83, 9.95, 24.36], [-8.04, 5.12, 23.74], [-5.88, 4.6, 23.38], [-3.99, 2.68, 22.49], [-0.43, 8.1, 22.42], [-2.11, 9.76, 22.03], [-7.54, 6.21, 21.96], [-5.6, 4.28, 20.99], [0.89, 8.14, 20.66], [-3.17, 3.33, 20.0], [-7.59, 4.78, 20.17], [-0.85, 8.83, 19.36], [-3.52, 9.74, 19.82], [-7.8, 8.18, 30.74], [3.15, 4.59, 30.72], [-6.78, 10.14, 30.57], [0.75, 5.53, 30.48], [-0.34, 3.62, 30.18], [1.74, 3.09, 29.67], [-8.5, 7.2, 28.67], [-7.94, 9.62, 28.63], [2.37, 5.31, 28.34], [-0.04, 4.7, 28.2], [1.91, 2.82, 27.3], [-6.6, 9.67, 26.96], [-7.79, 7.88, 26.37], [-0.03, 3.33, 26.45], [3.44, 4.21, 26.06], [1.04, 5.29, 26.0], [-6.46, 9.77, 24.7], [1.52, 3.17, 24.71], [-8.39, 8.69, 24.26], [-0.85, 3.94, 24.32], [0.97, 5.13, 23.79], [3.13, 4.62, 23.39], [-6.97, 8.68, 22.51], [-9.4, 8.1, 22.35], [0.87, 3.73, 22.15], [1.45, 6.26, 22.05], [3.55, 4.29, 21.02], [-8.01, 8.2, 20.58], [-6.12, 9.34, 20.12], [1.55, 4.81, 20.39], [2.01, 2.75, 19.75], [-0.42, 3.78, 19.83]], "largest_force_eV_per_A": 0.02}, "run_times": ["structure search with the learned potential PET-MAD and D3 (200 atoms): 344 s on 16 vCPUs (Intel Xeon).", "r²SCAN+rVV10 relaxation of a slab in our DFT code, 3 runs (72 to 200 atoms): 98 to 1,131 s each on 16 vCPUs (AMD EPYC, Intel Xeon).", "r²SCAN+rVV10 single point of a slab in our DFT code (200 atoms): 512 s on 60 vCPUs (AMD EPYC).", "r²SCAN+rVV10 single point of a slab in our DFT code, 2 runs (72 to 128 atoms): 82 to 246 s each on 16 vCPUs (AMD EPYC)."]}